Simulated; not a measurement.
{"film": "amorphous InGaZnO₄", "defect": "one or two trapped holes", "series": "Trapped holes in amorphous InGaZnO₄, from site to site", "method": "Plane-wave PAW DFT in our DFT code, at the one k-point (¼, ¼, ¼) and at the film's own fixed lattice. r²SCAN found the structures, with the middle of a smooth cutoff at 330 eV in the searches and then at 540 eV. HSE06, DD-PBE0 and HISS are single points at those structures, at 510 eV. DD-PBE0 has 1/ε∞ = 0.276 of exact exchange, by the film's calculated ε∞, and HISS is a double range-separated hybrid. An even number of electrons was relaxed without spin, and then tested for a lower magnetic state in r²SCAN, but not in the hybrids. \"HSE06, relaxed\" is no single point, but has each structure converged again in HSE06. At each charge DFT relaxed starting structures about the site. Where a first round of those gave a form of the wanted sort, with an even number of electrons, a learned potential proposed more. The lowest form of that sort was taken, which needn't be the lowest in the cell. Where hops were searched, it then settled, step by step, into any lower minimum that it reaches with its charge kept, either over less than 0.2 eV or, if that minimum is no hop away, by a way no higher than its lowest hop. The film wasn't annealed about it. No atom comes or goes, and charge 0 is the perfect film. At +2 two O are bonded, as a peroxide. The first starts lay within about 3.5 Å of the chosen O, and were followed wherever they relaxed to. At +1 one hole is trapped, within 4.2 Å of the chosen O, and may lie on other atoms. A single hole counts as trapped if two atoms have at least 0.45 of its spin in r²SCAN, by Hirshfeld's moments. r²SCAN tends to spread a hole, and to distort the film too little about it. It may find none where a hybrid would, and the hybrids' single points may bind one too weakly. That, or a missed form, would make the correlation energy U too low. So a hole was also relaxed in HSE06 directly, with the metals pushed back from one O near the defect, and the spin set there. It began from r²SCAN's lowest minimum, or from the form with no hole, and r²SCAN's starts may include its result. In \"HSE06, relaxed\", levels and comparisons between sites take the lower of the two forms, unless that hole went over 4.2 Å away. Where it's over 0.1 eV the lower, those comparisons leave out the other methods' values that involve this charge, as a film's means always do. They leave out those values in every method where HSE06's hole didn't stay at the defect, and r²SCAN's lies over 0.2 eV above one that spread or went elsewhere. A formation energy has the Fermi level at the same method's conduction edge and has Kumagai and Oba's correction for a charge's images. A level (q/q′) is the Fermi level at which those charges' lowest forms tie. Unless they say otherwise, levels are counted from the same method's conduction edge in the perfect cell, with its atoms at rest, so a positive one is in the band. The valence edge is that cell's highest filled level, and a level under it means that the holes would rather be in the band. Two charges' forms may lie at different places, and what is calculated from both then includes the energy of that move. The edges are from a 2×2×2 mesh through Γ. Electrons that spread over more than a quarter of the atoms are the band's, and give no value. Atoms' charges and spins, lengths and harmonic wavenumbers are r²SCAN's, the last with all but the defect's own atoms held. A free energy adds the ideal gases, those atoms' modes and an O₂'s spin states, less the chosen O's three modes for each O of the film that those atoms include or replace, and no other change in the film's vibrations or edges. To see whether the glass itself had relaxed, each of r²SCAN's forms was undone and relaxed, which can miss a gain. A form one hop away wasn't, and may include one. It's the end of a hop that was recorded, and others may end lower. In, Ga and Zn count as bonded to O, F or N within 2.65, 2.35 and 2.5 Å, and to Cl within 0.35 more. Two anions are bonded within 2.1 Å, or 2.3 with Cl. A metal's count of O leaves out an added O₂. Its bond to O is broken or made if it passes that length by 0.15 Å on both sides. Coordinates are in Å from the middle of the defect's anions, or from the O that has most of a lone hole, as are a form's distances to the chosen site and to other forms. The film's change leaves out any atom that is added or taken out, with its bonds.", "film's_making": "The film is modelled by 8 cubic, periodic and stoichiometric cells of 168 atoms, with no surface and no hydrogen of their own. A learned potential cooled each from a melt, at 10 K/ps from 1,900 to 700 K, at no pressure. r²SCAN relaxed the cells to zero pressure, though a cube keeps a shear stress of about 1 GPa, and aged them: it put a vacancy (neutral, and +2) or a proton at each O, or a hydride beside each metal atom, relaxed, undid that and relaxed again, and kept any form that was over 0.04 eV lower with no O–O or metal–metal bond. A wider search can still find lower ones. A sputtered or ALD film isn't made so, and its structure may differ.", "known_errors": "At 30 sites of ten such defects in three compositions, r²SCAN's search was repeated with up to twice the starts and other random shakes. Of their 55 forms, 51 kept their energy within 0.05 eV. The other four differed by 0.3 to 0.5 eV (20 to 35% of r²SCAN's mean gap), two each way, so a search can miss a lower form. In cells four times as large, relaxed again in r²SCAN at the lower cutoff and with no new search, 55 formation energies moved by 0.13 eV, and 39 levels by 0.12 (root mean squares; both about 9% of that gap). Those of charged added O, of two holes and of two trapped electrons moved by up to 0.5. One lone hole spread further there. At the same structures, 16 r²SCAN levels differed in VASP by 0.04 eV, and 47 formation energies by 0.08 (root mean squares; 3 and 6% of that gap). From each method's conduction edge, 27 two-electron levels of added O, and of N, F or Cl in an O's place, lay on average 0.60 eV higher in r²SCAN than in the RPA with G₀W₀'s edge, and 0.42 higher in HSE06 (20 and 14% of G₀W₀'s gap). DD-PBE0's and HISS's differed from the RPA's by 2 and 4% of it (root mean squares).", "lab_check": "No energy or level of this defect in an amorphous film was compared with a measurement, so those and their trends with composition are unchecked. We found no sound measured energy of a peroxide of In, Ga or Zn. In crystals, the enthalpies of making Li₂O₂, SrO₂ and BaO₂ from their metals' oxides and O₂ were compared with measured ones, at 298 K and with r²SCAN's harmonic modes. HSE06's were too high by 0.29 eV for each added O (a root mean square; 49% of their size), which misses our bar of 0.2 eV, DD-PBE0's by 49%, HISS's by 41% and r²SCAN's by 27%. HSE06's changes between metals were off by 17% of the measured changes, within our bar of 50%. In crystalline β-Ga₂O₃ a spin resonance is put down to a hole that traps itself on one O, though that is disputed. r²SCAN's search found none there, which is a miss. HSE06's direct relaxation was added after that, and so doesn't count, but traps one, with its level 0.14 eV (3% of the gap) over the valence edge. HSE06's gap of amorphous InGaZnO₄ is 21% under measured ones, and DD-PBE0's and HISS's are 8 to 9% over.", "cell": {"atoms": "In24 Ga24 Zn24 O96", "side_Å": 12.93, "film's_density_g/cm³": 5.84}, "site": "cell 1, site 146, an O that was chosen for having the largest share of its cell's highest filled level in r²SCAN", "that_O_in_the_perfect_film": {"its_metals_(and_how_many_O_each_has)": "Zn at 1.89 Å (3 O), Zn at 1.98 Å (4 O), Zn at 2.00 Å (4 O), Zn at 2.00 Å (4 O)", "Bader_charge_e": -1.28, "electron's_potential_energy_over_the_mean_at_O_eV": 0.26, "atoms_within_3.5_Å_of_it_xyz": "O 0.00 0.00 0.00; Zn -1.21 -1.45 -0.03; Zn -0.79 1.49 -1.03; Zn 1.83 -0.73 -0.31; Zn 0.44 0.99 1.68; O 2.15 -0.09 1.52; O -2.83 -0.60 0.44; O -1.78 2.39 0.42; O 2.28 -0.06 -2.06; O -2.15 0.62 -2.14; O -0.71 -2.88 -1.23; O 0.38 2.54 -2.08; O 1.57 2.60 1.36; O -1.02 1.31 2.92; Zn -2.82 1.12 1.46"}, "cell's_gap_eV": {"r²SCAN": 1.29, "HSE06": 2.4, "DD-PBE0": 3.35, "HISS": 3.29, "HSE06, relaxed": 2.44}, "calculated_static_permittivity_in_the_correction": 13.1, "charges": [{"charge": "+2", "starting_structures": "49, of which 4 shared their charge with a band, or had no bond to hold it", "it_is": "a peroxide ion", "bonds": ["O–O at 1.509 Å"], "its_anions": [{"atom": "O", "its_metals_(and_how_many_O_each_has)": "Zn at 1.98 Å (4 O), Zn at 2.15 Å (4 O)", "Bader_charge_e": -0.66}, {"atom": "O", "its_metals_(and_how_many_O_each_has)": "Ga at 1.96 Å (4 O), Zn at 2.04 Å (5 O)", "Bader_charge_e": -0.72}], "from_the_chosen_site_Å": 1.84, "film's_change": {"furthest_move": "Zn by 1.76 Å", "move_over_0.5_Å": "3 Zn and 2 O", "bonds_broken": "5 Zn–O", "bonds_made": "5 Zn–O"}, "atoms_within_3.5_Å_xyz": "O 0.75 -0.02 0.02; O -0.75 0.02 -0.02; Zn 0.96 -1.80 0.84; Zn -1.22 1.73 0.98; Ga -1.71 0.12 -1.73; Zn 1.90 1.50 1.02; O -0.04 2.88 -0.13; O -0.39 0.96 -2.71; Zn 0.64 2.24 -1.75; O 0.49 1.86 2.35; O 1.06 -2.41 -1.87; O 0.13 -1.57 2.86; O -2.04 0.68 2.56; Zn -0.20 0.34 3.32; O -3.38 -0.64 -0.15", "its_own_atoms'_wavenumbers_cm⁻¹": [794, 482, 433, 328, 289, 227], "formation_energy_eV": {"r²SCAN": 2.68, "HSE06": 3.12, "DD-PBE0": 3.98, "HISS": 4.2, "HSE06, relaxed": 3.14}, "of_which_the_images'_correction_in_r²SCAN_eV": 0.37}, {"charge": "+1", "starting_structures": "11, of which 1 spread the hole over many atoms", "atoms_with_at_least_0.1_of_the_hole's_spin": [{"atom": "O", "its_metals_(and_how_many_O_each_has)": "Zn at 1.94 Å (4 O), Zn at 2.11 Å (4 O), In at 2.19 Å (6 O), In at 2.22 Å (6 O)", "Bader_charge_e": -1.11, "spin": 0.3}, {"atom": "O", "its_metals_(and_how_many_O_each_has)": "Zn at 1.93 Å (3 O), Zn at 1.97 Å (4 O), Zn at 2.01 Å (4 O), Zn at 2.02 Å (4 O)", "Bader_charge_e": -1.18, "spin": 0.19, "from_the_first_Å": 2.54}, {"atom": "O", "its_metals_(and_how_many_O_each_has)": "Zn at 2.10 Å (4 O), In at 2.13 Å (5 O), In at 2.17 Å (6 O), In at 2.40 Å (6 O)", "Bader_charge_e": -1.21, "spin": 0.14, "from_the_first_Å": 2.56}], "from_the_chosen_site_Å": 2.63, "film's_change": {"furthest_move": "Zn by 0.60 Å", "move_over_0.5_Å": "1 Zn", "bonds_broken": "1 Zn–O", "bonds_made": "1 Zn–O"}, "atoms_within_3.5_Å_xyz": "O 0.00 0.00 0.00; Zn -0.32 -0.60 -1.81; Zn -1.73 1.18 0.26; In 1.38 1.66 -0.37; In 0.55 -1.21 1.79; O -2.10 0.13 -1.41; O 1.84 0.53 1.70; O -0.51 2.66 0.04; O -0.95 -2.61 1.23; O 2.14 -2.15 0.55; O 0.41 -2.35 -2.01; O 3.21 0.74 -0.76; Zn 3.29 -0.57 0.65", "formation_energy_eV": {"r²SCAN": 1.36, "HSE06": 2.01, "DD-PBE0": 2.47, "HISS": 2.6, "HSE06, relaxed": 1.91}, "of_which_the_images'_correction_in_r²SCAN_eV": 0.09, "the_hole_as_it_relaxed_in_HSE06_directly,_with_that_method's_lengths_and_spins": {"atoms_with_at_least_0.1_of_the_hole's_spin": [{"atom": "O", "its_metals_(and_how_many_O_each_has)": "Zn at 2.02 Å (4 O), In at 2.21 Å (6 O), Zn at 2.21 Å (4 O), In at 2.26 Å (6 O)", "spin": 0.55}, {"atom": "O", "its_metals_(and_how_many_O_each_has)": "Zn at 2.12 Å (4 O), In at 2.15 Å (6 O), In at 2.16 Å (5 O), In at 2.46 Å (6 O)", "spin": 0.24, "from_the_first_Å": 2.41}, {"atom": "O", "its_metals_(and_how_many_O_each_has)": "Zn at 1.92 Å (3 O), Zn at 1.97 Å (4 O), Zn at 1.98 Å (4 O), Zn at 2.05 Å (4 O)", "spin": 0.13, "from_the_first_Å": 2.51}], "from_the_chosen_site_Å": 2.69, "from_the_other_charges'_forms_Å": {"+2": 4.0}, "film's_change": {"furthest_move": "Zn by 0.60 Å", "move_over_0.5_Å": "1 Zn", "bonds_broken": "1 Zn–O", "bonds_made": "1 Zn–O"}, "formation_energy_eV": {"HSE06, relaxed": 1.91}}}], "between_the_charges'_forms_in_r²SCAN_Å": {"+2 and +1": 3.9}, "levels_from_the_conduction_edge_eV": {"(+2/0)": {"r²SCAN": -1.34, "HSE06": -1.56, "DD-PBE0": -1.99, "HISS": -2.1, "HSE06, relaxed": -1.57}, "(+2/+1)": {"r²SCAN": -1.31, "HSE06": -1.12, "DD-PBE0": -1.5, "HISS": -1.6, "HSE06, relaxed": -1.23}, "(+1/0)": {"r²SCAN": -1.36, "HSE06": -2.01, "DD-PBE0": -2.47, "HISS": -2.6, "HSE06, relaxed": -1.91}}, "those_levels_over_the_valence_edge_eV": {"(+2/0)": {"r²SCAN": -0.05, "HSE06": 0.84, "DD-PBE0": 1.36, "HISS": 1.19, "HSE06, relaxed": 0.87}, "(+2/+1)": {"r²SCAN": -0.02, "HSE06": 1.29, "DD-PBE0": 1.84, "HISS": 1.69, "HSE06, relaxed": 1.21}, "(+1/0)": {"r²SCAN": -0.07, "HSE06": 0.4, "DD-PBE0": 0.88, "HISS": 0.69, "HSE06, relaxed": 0.54}}, "correlation_energy_U,_the_second_electron's_level_less_the_first's_eV": {"r²SCAN": -0.05, "HSE06": -0.89, "DD-PBE0": -0.97, "HISS": -1.0, "HSE06, relaxed": -0.67}, "notes": ["In r²SCAN the level (+2/0) is under the valence edge, so that charge's holes would rather be in the band.", "In r²SCAN the level (+2/+1) is under the valence edge, so that charge's holes would rather be in the band.", "In r²SCAN the level (+1/0) is under the valence edge, so that charge's holes would rather be in the band."], "note_on_the_runs": "A run of rough relaxations has up to four, with the time of all and the steps of the longest.", "run_times": ["rough r²SCAN relaxations of a search, in our DFT code, 24 runs (168 atoms): 125 to 1,149 s each on 8 vCPUs (AMD EPYC, Intel Xeon).", "relaxations with a learned potential, and not DFT (168 atoms): 10 s on one shared H100.", "rough r²SCAN relaxations of a search, in our DFT code, 9 runs (168 atoms): 51 to 3,089 s each on 4 vCPUs (AMD EPYC, Intel Xeon).", "r²SCAN relaxation and single point, in our DFT code, 5 runs (168 atoms): 197 to 753 s each on 8 vCPUs (AMD EPYC, Intel Xeon).", "single points in HSE06, DD-PBE0, HISS, with the search for lower states, in our DFT code, 2 runs (168 atoms): 46 to 133 s each on one H100.", "HSE06 relaxation and single point, in our DFT code, 3 runs (168 atoms): 35 to 58 s each on one H100.", "r²SCAN force constants by finite differences, in our DFT code, 2 runs (168 atoms): 561 to 823 s each on 8 vCPUs (Intel Xeon).", "single points in HSE06, DD-PBE0, HISS, with the search for lower states, in our DFT code (168 atoms): 60 s on one H200.", "HSE06 relaxation and single point, in our DFT code (168 atoms): 20 s on one H200.", "single points in r²SCAN, HSE06, DD-PBE0, HISS, with the search for lower states, in our DFT code (168 atoms): 117 s on one H200.", "single points in HSE06, with the search for lower states, in our DFT code (168 atoms): 53 s on one H200."]}